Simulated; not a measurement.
{"subject": "A step of wet etching: the Si–N bond of SiF₃–NHBH₂, attacked in water by OH⁻, with 3 further water molecules", "context": "The cluster is a free molecule that stands for one site of SiBN, with no lattice to hold it. The etchant is met in TMAH, KOH and ammonia baths. Clusters and etchants are crossed systematically, so this needn't be a workable etch, and one step's rate isn't a film's etch rate.", "cluster_smiles": "B[NH:2][Si:1](F)(F)F", "etchant_smiles": "[OH-:3]", "numbered_atoms": "1 is the centre, 2 leaves it, and 3 or an atom like it attacks. Protons on N, O, S and halogens are free to move, so the names are of the starting forms.", "total_charge": -1, "method": {"search": "A learned potential (OrbMol-v2), with a correction for the solvent that we fitted to DFT, searched at random for the complexes, intermediates and saddles, with protons passing directly or by way of the other molecules. It kept only paths on which the named etchant breaks the named bond, though a water may bind the centre too, and which leave the cluster's other bonds whole. So an attack by another of the molecules, on another bond or on a capping group may be faster. Most of that search ran on a quicker network that we taught to copy the potential, which then refined the lowest. All structures are closed shells, so no path by way of radicals, or of the solid's own electrons and holes, was searched.", "structures_and_vibrations": "B3LYP-D4 in PySCF, in a C-PCM continuum of water with SMD's radii (but at least 2 Å for metals), then converged the lowest candidates, followed each saddle downhill to both its ends by relaxations in short steps, and gave the vibrations, by differences of its forces. Its basis is def2-SVP on H to F, and def2-TZVP on heavier atoms without the main groups' f functions, with diffuse functions on N, chalcogens and halogens. Every structure, vibration and energy here is from DFT or beyond. ", "energies": "Final energies are single points by PySCF, in the def2-TZVPD basis with density fitting, in SMD's continuum of water at 25 °C, with SMD18's radii for Br and I and at least 2 Å for each metal. Elements past Kr have def2's scalar-relativistic core potentials, and there is no other relativity, no spin–orbit coupling and no counterpoise correction. The second continuum is C-PCM, with 1.2 times the van der Waals radii (1.32 Å for H, and at least 2.4 Å for metals) and no surface tensions. The values in a vacuum are on the same structures. There most ions with two or more negative charges don't bind their last electrons, which only the basis holds in. CCSD(T) is a composite estimate of its basis limit in a vacuum, with ωB97M-V's solvation energy added: Hartree–Fock in quadruple zeta, MP2's correlation extrapolated from triple and quadruple zeta (both by PySCF), and Psi4's DLPNO-CCSD(T) less its local MP2 in triple zeta, with its normal cut-offs, but for a tight one on pairs and looser ones on triples. The bases are jun-cc-pV(n+d)Z for H, B to F and Al to Cl, cc-pwCVnZ for the d block, and aug-cc-pwCVnZ less its highest diffuse shell for the heavier p block, with core potentials from Cu on. The d block's outer cores and the heavier p block's d shells are correlated, and other cores are frozen. On 14 small reactions of ours, the local approximation was 0.014 eV (0.6% of their mean size) from canonical CCSD(T) on average, and at most 0.04 eV (3%), and bound every complex a little too weakly.", "charges_and_bond_orders": "Charges, Wiberg's bond orders (both in intrinsic atomic orbitals) and frontier levels are ωB97M-V's in SMD. Atoms are numbered by their lines in that point's own structure, and angles are in degrees.", "free_energies": "A free energy adds to each method's energy the zero-point and thermal terms of a rigid rotor and harmonic oscillator, with Grimme's free-rotor entropy for soft modes, at 1 mol/L. Each state is the lowest arrangement that was found for it, with no symmetry number or entropy of conformers, so values are for one bond. Changes of conformer and of hydrogen bonds, the moves of protons away from an intermediate's centre or within the reactants' and products' complexes, and a metal's uptake of water are all taken to be fast.", "barriers_and_rates": "The barrier is the largest rise in free energy along the path, from the separate reactants, their complex, or any intermediate that is reached before that rise's top. B3LYP-D4, with estimated thermal terms, judges which minima off the path are so reached. But where such a minimum seemed deep enough to raise the barrier, and its way in lay within about 30 kJ/mol of that top, ωB97M-V at 25 °C settles it for all methods. Every method's barrier is along the path that is lowest by ωB97M-V, which needn't be its own lowest. Rates are Eyring's, with no tunnelling or recrossing. The continuum is that of pure water at 25 °C at every temperature, which is a rough stand-in for a hot or concentrated bath, and its own entropy is counted in the energy. Bringing molecules together costs a gas's entropy here, so a barrier from the separate reactants probably grows too fast with temperature, by roughly 15 kJ/mol in 100 K, and these rates give no reliable activation energy."}, "known_errors": "These calculations missed their check against measurements, in every method. On 31 measured rates of molecules in water, ωB97M-V's barriers are 13 kJ/mol (17%) off on average, which is over a hundredfold in rate. It orders 49 of 53 clearly different pairs of molecules' rates rightly, but its differences are about as far off as the measured ones are large. Against 19 etch rates of Si, Ge and their compounds, each taken as one site's barrier, it's 27 kJ/mol (30%) off, and orders only 16 of 21 clear pairs rightly, so it doesn't predict selectivities. Its 22 activation energies are 30 kJ/mol (51%) too low on average. No molecule tested an oxidation, fluoride's attack on Si, or any bond of Si or Ge but Si–O, and nothing tested HfO₂, ZrO₂, a low-k film or any III–V compound but AlN. For Si–N bonds, ωB97M-V's barriers are 38 kJ/mol (40%) too low on average against six etch rates of silicon nitride, and they wrongly make it faster than silica in dilute HF. Water's own path also runs in such a bath, so a barrier above water's doesn't mean that this etchant slows the step. In our own tests, three new searches in place of the one, with an earlier and less thorough way of following them up, moved 102 barriers by 4 kJ/mol (6%) on average, 13 of them by over 10, and by at most 26. Converging and vibrating the structures again in a triple-zeta basis on every atom moved 21 smaller cases' barriers by 1.2 kJ/mol (1.4%) on average, and by at most 4. The forces leave out the grid's response. Adding it, on a finer grid, moved 34 structures' free energies by 0.3 kJ/mol on average (0.4% of a typical barrier), and by at most 3.", "separate_reactants": {"about": "The zero of every level is the cluster alone at 1 mol/L, and the etchant together with its waters at 1 mol/L, each in the continuum.", "cluster": {"centre": "Si3", "centre's_charge": 2.12, "centre's_neighbours": [{"atoms": "Si3–N2", "group": "NH(B), which leaves", "length_ang": 1.688, "bond_order": 0.76, "charge": -1.01, "hydrogen_bonds_accepted": 0}, {"atoms": "Si3–F4", "group": "F", "length_ang": 1.586, "bond_order": 0.67, "charge": -0.56, "hydrogen_bonds_accepted": 0, "angle_from_the_leaving_atom": 110}, {"atoms": "Si3–F5", "group": "F", "length_ang": 1.588, "bond_order": 0.66, "charge": -0.56, "hydrogen_bonds_accepted": 0, "angle_from_the_leaving_atom": 113}, {"atoms": "Si3–F6", "group": "F", "length_ang": 1.589, "bond_order": 0.66, "charge": -0.56, "hydrogen_bonds_accepted": 0, "angle_from_the_leaving_atom": 113}], "highest_filled_eV": -11.646, "lowest_empty_eV": 0.733}, "etchant_with_its_waters": {"molecules": "OH⁻ + 3 H₂O", "highest_filled_eV": -9.85}}, "mechanism": "associative: the centre takes a new group, and the bond breaks afterwards", "lowest_path_found": [{"point": "the reactants' complex", "molecules": "BSiH₂NF₃⁻ + 4 H₂O", "free_energy_at_25_C_kJ_per_mol": {"ωB97M-V": 25.3, "PBE0-D3(BJ)": 25.4, "r²SCAN-D4": 24.6, "LC-ωPBE-D3(BJ)": 34.3, "CCSD(T)": 25.4, "ωB97M-V in C-PCM": 22.5}, "energy_without_thermal_terms_by_ωB97M-V_kJ_per_mol": -39.6, "centre": "Si3", "centre's_charge": 2.03, "centre's_neighbours": [{"atoms": "Si3–N2", "group": "N(B), which leaves", "length_ang": 1.64, "bond_order": 0.95, "charge": -1.17, "hydrogen_bonds_accepted": 2}, {"atoms": "Si3–F4", "group": "F", "length_ang": 1.608, "bond_order": 0.63, "charge": -0.58, "hydrogen_bonds_accepted": 0, "angle_from_the_leaving_atom": 114}, {"atoms": "Si3–F5", "group": "F", "length_ang": 1.611, "bond_order": 0.62, "charge": -0.58, "hydrogen_bonds_accepted": 0, "angle_from_the_leaving_atom": 114}, {"atoms": "Si3–F6", "group": "F", "length_ang": 1.609, "bond_order": 0.63, "charge": -0.58, "hydrogen_bonds_accepted": 0, "angle_from_the_leaving_atom": 118}]}, {"point": "saddle 1", "what": "Between the two ends of its descents, Si3–O7 forms and H19 moves from O7 to O9.", "unstable_mode_per_cm": "51i", "that_mode_mostly_changes": ["Si3–O7"], "free_energy_at_25_C_kJ_per_mol": {"ωB97M-V": 35.2, "PBE0-D3(BJ)": 38.3, "r²SCAN-D4": 31.6, "LC-ωPBE-D3(BJ)": 43.3, "CCSD(T)": 38.6, "ωB97M-V in C-PCM": 27.8}, "energy_without_thermal_terms_by_ωB97M-V_kJ_per_mol": -30.3, "centre": "Si3", "centre's_charge": 2.07, "centre's_neighbours": [{"atoms": "Si3–N2", "group": "NH(B), which leaves", "length_ang": 1.685, "bond_order": 0.78, "charge": -1.02, "hydrogen_bonds_accepted": 0}, {"atoms": "Si3–F4", "group": "F", "length_ang": 1.594, "bond_order": 0.65, "charge": -0.57, "hydrogen_bonds_accepted": 0, "angle_from_the_leaving_atom": 118}, {"atoms": "Si3–F5", "group": "F", "length_ang": 1.604, "bond_order": 0.63, "charge": -0.58, "hydrogen_bonds_accepted": 0, "angle_from_the_leaving_atom": 109}, {"atoms": "Si3–F6", "group": "F", "length_ang": 1.592, "bond_order": 0.65, "charge": -0.57, "hydrogen_bonds_accepted": 0, "angle_from_the_leaving_atom": 115}, {"atoms": "Si3–O7", "group": "OH₂", "length_ang": 2.815, "bond_order": 0.08, "charge": -0.8, "hydrogen_bonds_accepted": 1, "angle_from_the_leaving_atom": 77}], "other_changing_bonds": [{"atoms": "O7–H19", "length_ang": 1.021, "bond_order": 0.67}, {"atoms": "O9–H19", "length_ang": 1.56, "bond_order": 0.19}]}, {"point": "intermediate 1", "what": "an adduct", "molecules": "BSiH₄NOF₃⁻ + 3 H₂O", "free_energy_at_25_C_kJ_per_mol": {"ωB97M-V": -75.4, "PBE0-D3(BJ)": -68.0, "r²SCAN-D4": -71.6, "LC-ωPBE-D3(BJ)": -70.8, "CCSD(T)": -71.5, "ωB97M-V in C-PCM": -82.4}, "energy_without_thermal_terms_by_ωB97M-V_kJ_per_mol": -149.6, "centre": "Si3", "centre's_charge": 1.97, "centre's_neighbours": [{"atoms": "Si3–N2", "group": "NH(B), which leaves", "length_ang": 1.762, "bond_order": 0.66, "charge": -0.96, "hydrogen_bonds_accepted": 0}, {"atoms": "Si3–F4", "group": "F", "length_ang": 1.696, "bond_order": 0.5, "charge": -0.65, "hydrogen_bonds_accepted": 0, "angle_from_the_leaving_atom": 93}, {"atoms": "Si3–F5", "group": "F", "length_ang": 1.653, "bond_order": 0.58, "charge": -0.61, "hydrogen_bonds_accepted": 0, "angle_from_the_leaving_atom": 119}, {"atoms": "Si3–F6", "group": "F", "length_ang": 1.725, "bond_order": 0.48, "charge": -0.67, "hydrogen_bonds_accepted": 0, "angle_from_the_leaving_atom": 89}, {"atoms": "Si3–O7", "group": "OH", "length_ang": 1.673, "bond_order": 0.7, "charge": -0.9, "hydrogen_bonds_accepted": 1, "angle_from_the_leaving_atom": 122}]}, {"point": "saddle 2", "what": "Between the two ends of its descents, Si3–N2 breaks, H14 moves from O7 to O8 and H15 moves from O8 to N2.", "unstable_mode_per_cm": "739i", "that_mode_mostly_changes": ["O8–H15", "N2–H15"], "free_energy_at_25_C_kJ_per_mol": {"ωB97M-V": 23.4, "PBE0-D3(BJ)": 20.9, "r²SCAN-D4": 11.9, "LC-ωPBE-D3(BJ)": 22.8, "CCSD(T)": 28.9, "ωB97M-V in C-PCM": 16.0}, "energy_without_thermal_terms_by_ωB97M-V_kJ_per_mol": -43.0, "centre": "Si3", "centre's_charge": 2.0, "centre's_neighbours": [{"atoms": "Si3–N2", "group": "NH₂(B), which leaves", "length_ang": 1.983, "bond_order": 0.42, "charge": -0.9, "hydrogen_bonds_accepted": 0}, {"atoms": "Si3–F4", "group": "F", "length_ang": 1.645, "bond_order": 0.58, "charge": -0.58, "hydrogen_bonds_accepted": 0, "angle_from_the_leaving_atom": 87}, {"atoms": "Si3–F5", "group": "F", "length_ang": 1.676, "bond_order": 0.55, "charge": -0.63, "hydrogen_bonds_accepted": 0, "angle_from_the_leaving_atom": 175}, {"atoms": "Si3–F6", "group": "F", "length_ang": 1.636, "bond_order": 0.59, "charge": -0.6, "hydrogen_bonds_accepted": 0, "angle_from_the_leaving_atom": 87}, {"atoms": "Si3–O7", "group": "OH", "length_ang": 1.641, "bond_order": 0.76, "charge": -0.92, "hydrogen_bonds_accepted": 1, "angle_from_the_leaving_atom": 92}], "other_changing_bonds": [{"atoms": "N2–H15", "length_ang": 1.196, "bond_order": 0.51}, {"atoms": "O8–H15", "length_ang": 1.337, "bond_order": 0.33}]}, {"point": "the products' complex", "molecules": "SiH₂O₂F₃⁻ + BH₄N + 2 H₂O", "free_energy_at_25_C_kJ_per_mol": {"ωB97M-V": -122.1, "PBE0-D3(BJ)": -110.9, "r²SCAN-D4": -118.5, "LC-ωPBE-D3(BJ)": -117.4, "CCSD(T)": -117.7, "ωB97M-V in C-PCM": -124.5}, "energy_without_thermal_terms_by_ωB97M-V_kJ_per_mol": -197.9, "centre": "Si3", "centre's_charge": 2.0, "centre's_neighbours": [{"atoms": "Si3–N2", "group": "NH₂(B), which leaves", "length_ang": 3.876, "bond_order": 0, "charge": -0.77, "hydrogen_bonds_accepted": 0}, {"atoms": "Si3–F4", "group": "F", "length_ang": 1.641, "bond_order": 0.59, "charge": -0.6, "hydrogen_bonds_accepted": 0}, {"atoms": "Si3–F5", "group": "F", "length_ang": 1.687, "bond_order": 0.51, "charge": -0.65, "hydrogen_bonds_accepted": 0}, {"atoms": "Si3–F6", "group": "F", "length_ang": 1.728, "bond_order": 0.48, "charge": -0.65, "hydrogen_bonds_accepted": 1}, {"atoms": "Si3–O7", "group": "OH", "length_ang": 1.675, "bond_order": 0.69, "charge": -0.89, "hydrogen_bonds_accepted": 1}, {"atoms": "Si3–O10", "group": "OH", "length_ang": 1.676, "bond_order": 0.68, "charge": -0.88, "hydrogen_bonds_accepted": 1}]}], "barrier": {"at_25_C_kJ_per_mol": {"ωB97M-V": 98.8, "PBE0-D3(BJ)": 88.9, "r²SCAN-D4": 83.5, "LC-ωPBE-D3(BJ)": 93.6, "CCSD(T)": 100.4, "ωB97M-V in C-PCM": 98.4}, "range_over_the_methods_kJ_per_mol": 16.9, "that_range_as_percent_of_ωB97M-V's_barrier": 17, "by_ωB97M-V_it_runs": "from intermediate 1 to saddle 2", "its_parts_by_ωB97M-V_kJ_per_mol": {"energy_in_a_vacuum": 98.1, "the_continuum": 8.6, "zero_point_energy": -11.9, "thermal_enthalpy": -3.4, "minus_T_times_entropy": 7.5}, "the_same_rise_by_the_structures'_B3LYP-D4_kJ_per_mol": 97.5}, "rates": [{"celsius": 25, "barrier_by_ωB97M-V_kJ_per_mol": 98.8, "log10_of_the_rate_per_second_with_1_mol_per_L_of_etchant": {"ωB97M-V": -4.5, "PBE0-D3(BJ)": -2.8, "r²SCAN-D4": -1.8, "LC-ωPBE-D3(BJ)": -3.6, "CCSD(T)": -4.8, "ωB97M-V in C-PCM": -4.4}}, {"celsius": 80, "barrier_by_ωB97M-V_kJ_per_mol": 100.0, "log10_of_the_rate_per_second_with_1_mol_per_L_of_etchant": {"ωB97M-V": -1.9, "PBE0-D3(BJ)": -0.5, "r²SCAN-D4": 0.3, "LC-ωPBE-D3(BJ)": -1.1, "CCSD(T)": -2.2, "ωB97M-V in C-PCM": -1.9}}], "another_path": {"mechanism": "associative: the centre takes a new group, and the bond breaks afterwards", "points": ["the reactants' complex", {"point": "saddle 3", "what": "Between the two ends of its descents, Si3–O7 forms.", "unstable_mode_per_cm": "60i", "that_mode_mostly_changes": ["Si3–O7"], "free_energy_at_25_C_kJ_per_mol": {"ωB97M-V": 35.6, "PBE0-D3(BJ)": 38.6, "r²SCAN-D4": 30.4, "LC-ωPBE-D3(BJ)": 44.0, "CCSD(T)": 40.9, "ωB97M-V in C-PCM": 29.5}, "energy_without_thermal_terms_by_ωB97M-V_kJ_per_mol": -32.3, "centre": "Si3", "centre's_charge": 2.07, "centre's_neighbours": [{"atoms": "Si3–N2", "group": "NH(B), which leaves", "length_ang": 1.685, "bond_order": 0.78, "charge": -1.02, "hydrogen_bonds_accepted": 0}, {"atoms": "Si3–F4", "group": "F", "length_ang": 1.591, "bond_order": 0.66, "charge": -0.57, "hydrogen_bonds_accepted": 0, "angle_from_the_leaving_atom": 115}, {"atoms": "Si3–F5", "group": "F", "length_ang": 1.594, "bond_order": 0.65, "charge": -0.57, "hydrogen_bonds_accepted": 0, "angle_from_the_leaving_atom": 118}, {"atoms": "Si3–F6", "group": "F", "length_ang": 1.607, "bond_order": 0.63, "charge": -0.58, "hydrogen_bonds_accepted": 0, "angle_from_the_leaving_atom": 109}, {"atoms": "Si3–O7", "group": "OH₂", "length_ang": 2.799, "bond_order": 0.09, "charge": -0.82, "hydrogen_bonds_accepted": 0, "angle_from_the_leaving_atom": 82}]}, {"point": "intermediate 2", "what": "an adduct", "molecules": "BSiH₅NOF₃ + OH⁻ + 2 H₂O", "free_energy_at_25_C_kJ_per_mol": {"ωB97M-V": 10.8, "PBE0-D3(BJ)": 7.3, "r²SCAN-D4": -1.3, "LC-ωPBE-D3(BJ)": 10.0, "CCSD(T)": 19.4, "ωB97M-V in C-PCM": 6.5}, "energy_without_thermal_terms_by_ωB97M-V_kJ_per_mol": -58.6, "centre": "Si3", "centre's_charge": 2.0, "centre's_neighbours": [{"atoms": "Si3–N2", "group": "NH(B), which leaves", "length_ang": 1.742, "bond_order": 0.69, "charge": -0.97, "hydrogen_bonds_accepted": 0}, {"atoms": "Si3–F4", "group": "F", "length_ang": 1.64, "bond_order": 0.59, "charge": -0.6, "hydrogen_bonds_accepted": 0, "angle_from_the_leaving_atom": 119}, {"atoms": "Si3–F5", "group": "F", "length_ang": 1.64, "bond_order": 0.59, "charge": -0.6, "hydrogen_bonds_accepted": 0, "angle_from_the_leaving_atom": 119}, {"atoms": "Si3–F6", "group": "F", "length_ang": 1.687, "bond_order": 0.53, "charge": -0.64, "hydrogen_bonds_accepted": 0, "angle_from_the_leaving_atom": 92}, {"atoms": "Si3–O7", "group": "OH₂", "length_ang": 1.798, "bond_order": 0.48, "charge": -0.74, "hydrogen_bonds_accepted": 0, "angle_from_the_leaving_atom": 96}]}, {"point": "saddle 4", "what": "Between the two ends of its descents, H15 moves from O9 to O8 and H17 moves from O7 to O9.", "unstable_mode_per_cm": "300i", "that_mode_mostly_changes": ["O8–H15", "O9–H15"], "free_energy_at_25_C_kJ_per_mol": {"ωB97M-V": 8.6, "PBE0-D3(BJ)": 4.1, "r²SCAN-D4": -5.1, "LC-ωPBE-D3(BJ)": 7.3, "CCSD(T)": 17.4, "ωB97M-V in C-PCM": 5.2}, "energy_without_thermal_terms_by_ωB97M-V_kJ_per_mol": -57.8, "note": "By ωB97M-V, with the thermal terms, it lies under a neighbouring minimum, and so is no barrier from that side.", "centre": "Si3", "centre's_charge": 2.0, "centre's_neighbours": [{"atoms": "Si3–N2", "group": "NH(B), which leaves", "length_ang": 1.743, "bond_order": 0.69, "charge": -0.97, "hydrogen_bonds_accepted": 0}, {"atoms": "Si3–F4", "group": "F", "length_ang": 1.639, "bond_order": 0.59, "charge": -0.6, "hydrogen_bonds_accepted": 0, "angle_from_the_leaving_atom": 120}, {"atoms": "Si3–F5", "group": "F", "length_ang": 1.671, "bond_order": 0.54, "charge": -0.63, "hydrogen_bonds_accepted": 0, "angle_from_the_leaving_atom": 96}, {"atoms": "Si3–F6", "group": "F", "length_ang": 1.638, "bond_order": 0.59, "charge": -0.6, "hydrogen_bonds_accepted": 0, "angle_from_the_leaving_atom": 120}, {"atoms": "Si3–O7", "group": "OH₂", "length_ang": 1.831, "bond_order": 0.46, "charge": -0.76, "hydrogen_bonds_accepted": 0, "angle_from_the_leaving_atom": 92}], "other_changing_bonds": [{"atoms": "O7–H17", "length_ang": 1.058, "bond_order": 0.6}, {"atoms": "O8–H15", "length_ang": 1.353, "bond_order": 0.33}, {"atoms": "O9–H15", "length_ang": 1.11, "bond_order": 0.54}, {"atoms": "O9–H17", "length_ang": 1.453, "bond_order": 0.24}]}, "intermediate 1", "saddle 2", "the products' complex"], "barrier_at_25_C_kJ_per_mol": {"ωB97M-V": 98.8, "PBE0-D3(BJ)": 88.9, "r²SCAN-D4": 83.5, "LC-ωPBE-D3(BJ)": 93.6, "CCSD(T)": 100.4, "ωB97M-V in C-PCM": 98.4}}, "net_reaction": {"about": "That bond's reaction with the neutral reagent, between separate molecules in the continuum with no explicit water, each at 1 mol/L but for water, which is pure. Against eight measured equilibria, ωB97M-V's net reactions are 28 kJ/mol (109%) too favourable for the four in which HF replaces a borate's OH, and 6 (47%) off on average for the rest.", "smiles": "BN[Si](F)(F)F + O >> BN + O[Si](F)(F)F", "free_energy_at_25_C_kJ_per_mol": {"ωB97M-V": -55.1, "PBE0-D3(BJ)": -54.1, "r²SCAN-D4": -59.1, "LC-ωPBE-D3(BJ)": -53.2, "CCSD(T)": -54.7, "ωB97M-V in C-PCM": -60.8}, "energy_without_thermal_terms_by_ωB97M-V_kJ_per_mol": -44.0}, "other_saddles_or_held_points": {"about": "These are the structures' own B3LYP-D4 energies, with no thermal terms, above the reactants' complex. None is on the paths above.", "list": [{"between": ["intermediate 1", "an adduct"], "is_a_saddle": true, "energy_kJ_per_mol": -64.4, "changing_bonds_ang": ["Si–O 2.96"]}, {"between": ["the products' complex", "an adduct"], "is_a_saddle": true, "energy_kJ_per_mol": -8.9, "changing_bonds_ang": ["N–Si 1.96", "N–H 1.38", "O–H 1.53", "O–H 1.16", "O–H 1.03"]}, {"between": ["an adduct", "an adduct"], "is_a_saddle": true, "energy_kJ_per_mol": 5.9, "changing_bonds_ang": ["O–H 2.48"]}, {"between": ["an adduct", "a side reaction's product"], "is_a_saddle": true, "energy_kJ_per_mol": 9.9, "changing_bonds_ang": ["N–H 1.46", "O–H 1.04", "O–H 1.11", "O–H 1.51"]}]}, "starts_in_the_search": 8291, "series": ["SiF₃ bound to N, in which what changes is the group that leaves", "SiF₃–NHBH₂ with each etchant"], "structures_ang": {"the separate cluster": ["B 1.322 -0.371 -0.742", "N 0.329 -0.549 0.253", "Si -1.024 0.444 0.425", "F -1.841 0.043 1.724", "F -0.648 1.982 0.551", "F -2.027 0.363 -0.804", "H 2.254 -1.130 -0.798", "H 1.203 0.550 -1.513", "H 0.432 -1.332 0.904"], "the reactants' complex": ["B -0.375 -2.633 0.167", "N 0.074 -1.341 -0.118", "Si 1.267 -0.878 -1.143", "F 2.450 -0.051 -0.433", "F 0.778 0.128 -2.303", "F 2.051 -2.020 -1.962", "O 0.188 0.114 2.294", "O 0.893 2.636 1.269", "O -2.099 0.405 -0.162", "O -0.684 2.568 -1.071", "H 0.102 -3.638 -0.343", "H -1.288 -2.803 0.962", "H 0.139 -0.420 1.456", "H 0.905 -0.291 2.803", "H 0.372 2.657 0.435", "H 0.674 1.763 1.663", "H -1.343 -0.248 -0.136", "H -2.717 0.046 -0.817", "H -0.134 2.196 -1.777", "H -1.252 1.809 -0.784"], "saddle 1": ["B 1.702 -0.316 -1.690", "N 1.351 0.079 -0.384", "Si 2.044 -0.499 1.039", "F 1.472 -1.857 1.646", "F 3.571 -0.891 0.743", "F 2.160 0.575 2.209", "O -0.605 0.049 1.816", "O -2.274 0.256 -1.751", "O -0.884 1.686 -0.123", "O -1.881 -1.799 0.139", "H 1.101 0.158 -2.624", "H 2.587 -1.118 -1.873", "H 0.551 0.760 -0.302", "H -1.463 -1.248 0.836", "H -1.771 0.909 -1.144", "H -3.196 0.549 -1.735", "H -0.771 0.387 2.707", "H -0.844 2.652 -0.104", "H -0.783 0.818 1.170", "H -2.067 -1.148 -0.576"], "intermediate 1": ["B 2.471 -1.139 -1.594", "N 2.145 -0.055 -0.770", "Si 1.621 0.085 0.906", "F 1.792 -1.578 1.194", "F 2.757 0.371 2.073", "F 1.488 1.792 0.704", "O 0.013 -0.024 1.352", "O -3.208 0.482 -0.667", "O -1.773 2.058 1.073", "O -1.598 -1.669 -0.095", "H 2.784 -0.924 -2.747", "H 2.447 -2.276 -1.190", "H 2.194 0.852 -1.232", "H -1.091 -1.969 -0.866", "H -2.343 1.573 0.426", "H -4.107 0.284 -0.366", "H -0.513 0.808 1.280", "H -1.433 2.823 0.585", "H -0.954 -1.144 0.446", "H -2.693 -0.350 -0.513"], "saddle 2": ["B 1.403 2.181 -1.145", "N 1.282 1.120 -0.174", "Si -0.239 1.396 1.068", "F -0.067 3.009 0.789", "F -1.433 1.722 2.198", "F 0.712 0.736 2.224", "O -1.242 0.471 0.156", "O 0.395 -0.985 -1.238", "O -0.185 -3.223 0.039", "O -2.259 -1.899 1.388", "H 0.501 2.342 -1.929", "H 2.390 2.873 -1.189", "H 2.136 0.981 0.371", "H -0.778 -0.110 -0.525", "H 0.979 0.099 -0.719", "H 0.458 -0.945 -2.203", "H 0.059 -2.419 -0.514", "H -0.481 -3.890 -0.598", "H -1.577 -2.457 0.949", "H -2.053 -1.004 1.052"], "the products' complex": ["B -0.140 2.442 0.877", "N -0.415 1.384 1.729", "Si -1.187 -1.585 -0.639", "F -2.474 -2.506 -1.074", "F -0.196 -2.452 -1.696", "F -2.216 -0.709 0.437", "O -0.234 -2.089 0.643", "O 2.457 -1.193 0.370", "O 1.770 0.601 -1.702", "O -0.881 -0.192 -1.519", "H 0.706 3.254 1.177", "H -0.759 2.546 -0.159", "H -1.108 0.668 1.518", "H -1.326 0.598 -1.175", "H 2.311 -0.531 -0.341", "H 0.067 1.238 2.613", "H -0.538 -1.772 1.506", "H 1.783 1.519 -1.389", "H 0.817 0.349 -1.691", "H 1.564 -1.569 0.515"], "saddle 3": ["B -1.853 -0.522 1.654", "N -1.174 0.076 0.575", "Si -1.874 0.370 -0.929", "F -1.166 1.512 -1.782", "F -2.193 -0.890 -1.853", "F -3.351 0.961 -0.701", "O 0.588 -0.627 -1.815", "O 1.673 -1.937 0.452", "O 2.177 1.600 -1.135", "O 1.491 0.552 1.101", "H -3.013 -0.845 1.544", "H -1.259 -0.710 2.690", "H -0.159 0.310 0.743", "H 0.915 -1.217 -1.101", "H 1.638 -0.978 0.807", "H 0.988 -2.413 0.944", "H 1.689 2.429 -1.247", "H 1.149 0.175 -1.716", "H 1.944 1.273 -0.191", "H 1.787 0.881 1.961"], "intermediate 2": ["B -1.311 -0.002 1.649", "N -2.137 0.010 0.513", "Si -1.846 0.027 -1.205", "F -1.674 1.463 -1.978", "F -1.708 -1.396 -2.008", "F -3.497 0.050 -1.552", "O -0.052 0.005 -1.082", "O 1.478 -1.830 -0.223", "O 1.518 1.802 -0.228", "O 2.943 -0.026 0.758", "H -0.113 0.005 1.561", "H -1.835 -0.019 2.741", "H -3.135 0.005 0.724", "H 0.468 -0.822 -0.747", "H 2.138 -1.129 0.211", "H 1.109 -2.339 0.514", "H 1.161 2.321 0.507", "H 0.489 0.821 -0.748", "H 2.166 1.087 0.209", "H 3.836 -0.035 0.384"], "saddle 4": ["B 2.252 -0.369 -1.681", "N 1.360 -0.243 -0.601", "Si 1.601 -0.289 1.124", "F 1.377 -1.695 1.936", "F 3.244 -0.583 1.053", "F 1.875 1.104 1.940", "O -0.175 0.029 1.440", "O -2.583 0.517 -1.047", "O -1.295 2.017 0.414", "O -1.949 -1.524 0.368", "H 1.811 -0.292 -2.806", "H 3.431 -0.548 -1.507", "H 0.392 -0.089 -0.881", "H -1.560 -2.188 -0.222", "H -1.905 1.398 -0.276", "H -3.526 0.731 -1.019", "H -0.577 0.929 1.056", "H -0.690 2.532 -0.140", "H -0.819 -0.681 1.095", "H -2.266 -0.754 -0.246"]}, "run_times": ["search by a learned potential (OrbMol-v2) plus a model of solvation, 2 runs (11 to 20 atoms): 298 to 1,159 s each on 16 vCPUs (AMD EPYC).", "convergence of saddles, with the descents to their ends, by B3LYP-D4 in C-PCM water, in PySCF, 8 runs (20 atoms): 284 to 903 s each on 8 vCPUs (AMD EPYC, Intel Xeon).", "relaxation of the lowest candidates by B3LYP-D4 in C-PCM water, in PySCF, 4 runs (20 atoms): 267 to 400 s each on 8 vCPUs (AMD EPYC).", "vibrations by B3LYP-D4 in C-PCM water, in PySCF, 8 runs (20 atoms): 245 to 440 s each on 16 vCPUs (AMD EPYC, Intel Xeon).", "def2-TZVPD single points in PySCF, in four functionals in SMD water, and in ωB97M-V also in C-PCM and a vacuum, 14 runs (3 to 20 atoms): 18 to 597 s each on 4 vCPUs (AMD EPYC, Intel Xeon).", "search by a learned potential (OrbMol-v2) plus a model of solvation, 4 runs (3 to 9 atoms): 10 to 221 s each on 4 vCPUs (AMD EPYC, Intel Xeon).", "relaxation of the lowest candidates by B3LYP-D4 in C-PCM water, in PySCF, 5 runs (3 to 11 atoms): 16 to 108 s each on 4 vCPUs (AMD EPYC).", "vibrations by B3LYP-D4 in C-PCM water, in PySCF, 5 runs (3 to 11 atoms): 7 to 128 s each on 4 vCPUs (AMD EPYC)."]}